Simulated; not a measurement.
{"film": "amorphous In–Ga–Zn oxide (In:Ga:Zn = 5:1:6)", "defect": "one added H", "method": "Plane-wave PAW DFT in VASP 6.6.1, with the potentials In_d, Ga_d_GW, Zn, O and H, at 450 eV, in a periodic amorphous cell of about 72 metal atoms, made self-consistent at the one k-point (¼, ¼, ¼). Each run begins with a rough one in PBEsol, which in a charged cell gives a BRMIX warning, as it starts from neutral atoms. Every run is a single point at a structure that r²SCAN relaxed in our DFT code, in a cell that a learned potential had quenched. A defect's structure is a minimum from a search about one site. It needn't be the lowest there, nor its charge the stable one. The cell has one defect for about 100 O, and a uniform background cancels any charge. Its O are matched to the perfect film's by the least movement, which also names any vacant site, and a distance from the defect is from the nearest of that site and its H. r²SCAN and LAK are meta-GGAs, and HSE06 is a screened hybrid. A shift is a core electron's binding energy, as XPS sees it, less its element's mean in the perfect cell. An initial-state shift has no hole, and is that of the depth of r²SCAN's 1s level, for the metals too. A shift with the hole comes from the cost in total energy of taking an electron from one atom's O 1s, In 3d, Ga 2p or Zn 2p shell and out of the cell, while the valence electrons relax, without spin, and the atoms and the other core electrons are held. That cost less the 1s level's depth is set against its mean over eight O, or two atoms of that metal, drawn at random from the perfect cell, and the difference is added to the initial-state shift. A defect's cell is aligned with the perfect one on the levels of the half of the atoms that lie furthest from the defect. The atoms described are any hydroxyl's O, the nearest metal to any H on metal and, where electrons are trapped, the nearby metal or pair of metals whose spheres gain most s electrons in r²SCAN. Beside an H, those must also match the metals that hold the electrons in our DFT code. If that leaves no O or no metal, the most changed one is added, which is that within 4 Å whose 1s level the defect moves most, up or down. In, Ga and Zn count as bonded to O within 2.65, 2.35 and 2.5 Å, and to H within 2.45, 2.2 and 2.25, and H to O within 1.3.", "film's_making": "The film is modelled by 7 cubic, periodic and stoichiometric cells of 162 atoms, with no surface and no hydrogen of their own. A learned potential cooled each from a melt, at 10 K/ps from 1,900 to 700 K, at no pressure. 1 more of this film's cells was dropped for beginning to crystallise. r²SCAN relaxed the cells to zero pressure, though a cube keeps a shear stress of about 1 GPa, and aged them: it put a vacancy (neutral, and +2) or a proton at each O, or a hydride beside each metal atom, relaxed, undid that and relaxed again, and kept any form that was over 0.04 eV lower with no O–O or metal–metal bond. A wider search can still find lower ones. A sputtered or ALD film isn't made so, and its structure may differ.", "known_errors": "An initial-state shift can have the wrong sign beside a defect: in our first 450 or so defects, r²SCAN's hole added 0.4 to 1.0 eV at a hydroxyl, and took 0.3 to 1.0 eV from a metal with trapped electrons, 0.2 ± 0.1 from a hydride's metal and 0.1 ± 0.2 from an O beside a vacancy. Beside a charged defect that was alone, with no free carriers, the shifts would be roughly 0.2 eV higher for each positive charge and lower for each negative one, which can be 100% of them, and that isn't added. The few drawn atoms leave the zero of the shifts with a hole unsure by about 0.04 eV, or 8% of a shift of 0.5 eV. In five defects' cells, a cutoff of 600 eV or four k-points moved r²SCAN's shifts by at most 0.01 eV, or 2% of their mean size. Between gases, such shifts were within about 5% of those of PySCF with all electrons, though each metal had only two or three gases. No larger cell was tried, and no second code has repeated a film.", "lab_check": "Against hydroxyls' measured O 1s shifts in eight crystalline hydroxides and oxyhydroxides, r²SCAN's were 14% (0.16 eV) off on average, mostly too small, which passes our bar of 25%. LAK's and HSE06's were 12% off. In amorphous InGaZnO₄, ZnGa₂O₄ and ZnAl₂O₄, seven separations of O 1s from a metal's line, less the same in that metal's own oxide, were 92% (0.23 eV) off in r²SCAN, which misses that bar, though the sources themselves scatter by 0.1 to 0.3 eV. The shifts of metal–metal bonds in GaSe and InSe had the right sign and were 33% too small, but are too few for a test. No shift at a vacancy or a hydride was checked.", "series": "XPS shifts: added H atoms in amorphous In–Ga–Zn oxide (In:Ga:Zn = 5:1:6)", "cell": {"name": "cell 5, site 148", "atoms_with_no_defect": "In30 Ga6 Zn36 O90", "side_Å": 12.78, "film's_density_g/cm³": 6.14}, "charge": "−1", "hydrogen_is": "a hydroxyl", "atoms_within_4_Å_of_the_defect_or_described_below,_by_their_numbers_in_this_cell,_xyz_in_Å": "H 162: 0.00 0.00 0.00; O 153: -0.68 0.24 0.65; O 114: 1.22 0.46 -1.52; O 144: 2.10 0.01 0.95; Zn 58: 1.32 1.95 -0.20; Zn 68: -0.34 -0.22 -2.37; Zn 37: 0.77 -0.81 2.15; Ga 35: -2.01 -1.09 1.22; In 10: -1.98 1.86 -0.01; Ga 31: 2.53 -0.85 -0.66; O 138: -0.42 -2.28 1.57; Zn 38: -0.65 -2.72 -0.50; O 147: 1.38 -2.34 -1.02; O 91: -2.09 0.66 -1.99; O 127: -0.37 3.20 -0.54; O 148: -0.83 -2.15 -2.48; O 149: -2.59 -2.24 -0.11; O 109: -3.36 0.32 0.64; O 115: 1.26 2.82 1.59; O 76: 0.17 0.52 3.51; Zn 65: -0.17 2.24 2.79; O 125: -2.04 2.48 2.11; O 82: -2.53 -0.80 2.95; Zn 40: -3.77 -0.27 -1.23; In 16: 5.11 -0.14 -1.29", "about_this_form": ["In r²SCAN this form's highest filled level lies over the conduction edge or within 0.3 eV of it, so in a larger cell the band may take its electrons.", "Its H is bonded as at charge +1, and metals nearby trap the two further electrons. Except in Ga-rich films with no In, such forms nearly always lie over their site's form at +1 in HSE06, even with the Fermi level at the conduction edge.", "The film doesn't go back once this defect is undone, so its changes include a lasting rearrangement."], "atoms": [{"line": "O 1s of atom 153", "is": "a hydroxyl's O", "neighbours_(and_how_many_O_each_metal_has)": "Ga at 1.96 Å (5 O), In at 2.18 Å (6 O), Zn at 2.33 Å (5 O); H at 0.974 Å", "from_the_defect_Å": 0.97, "in_the_perfect_film": "Ga at 1.84 Å (4 O), Zn at 2.01 Å (4 O), In at 2.15 Å (6 O)", "moved_from_there_Å": 0.2, "initial-state_shift_in_r²SCAN_eV": 1.01, "of_which_the_change_from_the_perfect_film_eV": 1.14, "shift_with_the_hole_eV": {"r²SCAN": 1.77, "LAK": 1.93, "HSE06": 1.78}}, {"line": "In 3d of atom 16", "is": "a metal with a share of the trapped electrons", "neighbours": "O at 2.11, 2.14, 2.20 and 2.38 Å; nearest metal Ga at 2.75 Å", "from_the_defect_Å": 5.27, "in_the_perfect_film": "O at 2.06, 2.11, 2.14, 2.18 and 2.21 Å; nearest metal Ga at 2.97 Å", "moved_from_there_Å": 0.3, "s_electrons_gained_in_r²SCAN": 0.1, "initial-state_shift_in_r²SCAN_eV": 0.15, "of_which_the_change_from_the_perfect_film_eV": 0.04, "shift_with_the_hole_eV": {"r²SCAN": -0.52, "LAK": -0.57, "HSE06": -0.63}}, {"line": "Ga 2p of atom 31", "is": "a metal with a share of the trapped electrons", "neighbours": "O at 1.88, 1.91, 2.04 and 2.12 Å; nearest metal In at 2.75 Å", "from_the_defect_Å": 2.75, "in_the_perfect_film": "O at 1.84, 1.88, 1.88, 2.00 and 2.08 Å; nearest metal Zn at 2.98 Å", "moved_from_there_Å": 0.25, "s_electrons_gained_in_r²SCAN": 0.09, "initial-state_shift_in_r²SCAN_eV": -0.3, "of_which_the_change_from_the_perfect_film_eV": 0.03, "shift_with_the_hole_eV": {"r²SCAN": -1.07, "LAK": -1.16, "HSE06": -1.22}}], "other_atoms_within_4_Å": {"columns": "the atom (and its neighbours), its distance from the defect in Å, its initial-state shift in r²SCAN, and the change in that from the perfect film, in eV", "rows": ["O 114 (GaZn3) 2.01 -0.07 0.18", "O 144 (InGaZn2) 2.30 -0.65 -0.52", "Zn 58 (5 O) 2.36 -0.21 0.06", "Zn 68 (4 O) 2.41 0.17 0.26", "Zn 37 (5 O, was 4 O) 2.42 -0.27 0.03", "Ga 35 (5 O, was 4 O) 2.59 0.04 0.22", "In 10 (6 O) 2.72 -0.30 -0.05", "O 138 (InGaZn2, was InZn3) 2.80 -0.10 0.52", "Zn 38 (5 O) 2.84 0.28 0.25", "O 147 (InGaZn2) 2.90 0.20 0.01", "O 91 (In2Zn2) 2.96 0.04 0.00", "O 127 (In3Zn) 3.26 -0.25 -0.09", "O 148 (In2Zn2) 3.39 0.57 0.34", "O 149 (InGaZn) 3.42 0.13 -0.13", "O 109 (In2GaZn) 3.44 -0.12 -0.20", "O 115 (In2Zn2) 3.48 0.23 0.08", "O 76 (Zn4) 3.55 -0.13 -0.22", "Zn 65 (4 O) 3.58 -0.25 -0.08", "O 125 (In3Zn) 3.84 0.04 -0.11", "O 82 (InGaZn2) 3.97 0.28 -0.17", "Zn 40 (4 O) 3.98 0.10 -0.04"]}, "initial-state_shifts_in_r²SCAN_of_the_cell's_89_O_other_than_a_hydroxyl's": {"mean_change_from_the_perfect_film_of_the_13_within_4_Å_eV": -0.02, "greatest_eV": {"here": 0.93, "at_the_same_sites_in_the_perfect_film": 0.98}, "number_over_+0.8_eV": {"here": 1, "at_the_same_sites_in_the_perfect_film": 3}}, "rough_addition_to_the_shifts_beside_the_defect_if_it_were_alone,_with_no_background_or_free_carriers,_as_a_point_charge_in_the_film's_calculated_static_permittivity_eV": -0.2, "mean_seconds_for_one_hole_on_16_vCPUs,_with_the_last_two_starting_from_r²SCAN's_orbitals": {"the start in PBEsol": 250, "r²SCAN": 408, "LAK": 485, "HSE06": 2571}, "run_times": ["r²SCAN ground state, with core levels and field gradients, in VASP, 2 runs (162 to 163 atoms): 504 to 627 s each on 16 vCPUs (AMD EPYC, Intel Xeon).", "single points with a core hole in r²SCAN, then LAK, then HSE06, in VASP, 3 runs (163 atoms): 3,154 to 4,236 s each on 16 vCPUs (Intel Xeon).", "LAK ground state, with core levels and field gradients, in VASP (163 atoms): 543 s on 16 vCPUs (Intel Xeon).", "HSE06 ground state, with core levels and field gradients, in VASP (163 atoms): 3,128 s on 16 vCPUs (Intel Xeon)."]}